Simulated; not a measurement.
{"fragment": "Ir(cyclo[CCH2CH2CHCHCH2CH2CH])(MeCp)", "formula": "IrC14H18", "abbreviations": {"MeCp": "methylcyclopentadienyl, C6H7"}, "face": "Ir(100)", "about": "Part of a network of reactions for the thermal atomic layer deposition of Ir on itself. The slab was cut from the crystal at rev-vdW-DF2's lattice (a = 3.859 Å), and is 7.7 Å thick, with its lowest 60% of atoms held. In rev-vdW-DF2 its surface energy is 22% above that of the lowest face that was tried, (111). In rev-vdW-DF2's tests of this slab with Cl, CO and an adatom, a finer k-mesh than the energies' moved an energy of adsorption by up to 0.009 eV (0.5%), a wider cell (where the site was the same) by 0.02 eV (0.9%), and more held layers by 0.06 eV (3.3%), where the percentages are of those energies' mean size. This face is as it was cut. A real clean Ir(100) takes on a denser, nearly hexagonal top layer, which many adsorbates undo, and which wasn't calculated.", "method": "Plane-wave PAW DFT. rev-vdW-DF2 made the structures and vibrations, from starts that learned potentials proposed, and r²SCAN+rVV10, optB88-vdW and RPBE are single points on those structures. optB88-vdW is close kin to rev-vdW-DF2, so their agreement shows little, and RPBE has no dispersion, so it binds large fragments too weakly. A star marks what is adsorbed. Each fragment is alone in its cell on a clean face, where a film that grows is crowded and rough. Energies are electronic, with no zero-point energy unless they say so. The slab is Ir125, with its lowest 75 atoms held, in a cell of 1.86 nm² by 27.5 Å, with a dipole correction. Its k-mesh is 2×2 shifted for structures and 3×3 shifted for energies, which are extrapolated from a Gaussian smearing of 0.2 eV. Each energy had a search for lower electronic states. rev-vdW-DF2's also tested for a magnet, and the other methods have spin only where it found one. Free molecules and solids were relaxed in rev-vdW-DF2 too, in cells and meshes of their own, and each method has one cutoff for them and the slab. Atoms count as bonded within 1.22 times the sum of their covalent radii plus 0.1 Å, and hollows of different stacking aren't told apart. Wavenumbers are with the slab held still, so by the reduced mass the stretch of a bond to one of its atoms is too low, by up to about half where that atom is much the lighter.", "search": "The learned potential PET-MAD relaxed 112 starts, which were made by docking it at random sites. It then tried 96 changes to the lowest. Another learned potential relaxed 144 more starts. DFT relaxed 2 of the proposed structures.", "known_errors": ["Against 9 binding energies of H, O and small molecules on Ru, Rh and Ir, derived from measurements, the mean absolute error was 0.33 eV (29% of the mean size) in rev-vdW-DF2, 0.49 (43%) in r²SCAN+rVV10, 0.33 (29%) in optB88-vdW and 0.29 (25%) in RPBE. In rev-vdW-DF2, all of them were too strong. RPBE's error is mostly that of NH₃ and two alkanes, which it binds too weakly or not at all. In rev-vdW-DF2, 7 differences between them of over 0.2 eV (0.61 on average) were 25% off, and 100% had the right sign. So rev-vdW-DF2 missed our pass mark (0.2 eV and 25%, with differences under 50% off and 85% right in sign). Trends between faces are barely tested. No measured case had a halogen, a precursor or a large ligand, or was on Mo or a compound.", "In all 26 whole reactions that were checked against tabulated enthalpies (of metal halides, carbonyls and RuO₄), all four methods put the way from the gaseous precursor to the film too far uphill, by a mean 1.6 to 1.9 eV a molecule (47% to 57% of the mean size). Their spread doesn't show this error, and how it's shared among the steps is unknown.", "A random 75 early fragments were searched again, about three times as hard and from another seed. In rev-vdW-DF2 that found a state over 0.1 eV lower (3% of a mean formation energy) in 6 of them, by at most 0.8 eV. The larger ones among them had had about 50 to 65 starts on PET-MAD, where later ones have 112."], "first_starts_that_became_something_else_on_PET-MAD": {"Ir(cyclo[CCH2CH2CHCHCH2CH2CH])(cyclo[C(CH3)CCHCHCH])* + H*": 17, "Ir(cyclo[CCH2CH2CHCHCH2CH2CH])(cyclo[C(CH3)CHCCHCH])* + H*": 15, "Ir(cyclo[CCH2CH2CCHCH2CH2CH])(MeCp)* + H*": 2, "Ir(cyclo[CCH2CH2CHCHCH2CH2CH])(cyclo[C(CH3)CCCHCH])* + 2 H*": 2, "others": 9}, "formation_energy_eV": {"reaction": "Ir(solid) + 14 CH4(g) → Ir(cyclo[CCH2CH2CHCHCH2CH2CH])(MeCp)* + 19 H2(g)", "rev-vdW-DF2": 10.27, "r²SCAN+rVV10": 11.41, "optB88-vdW": 10.43, "RPBE": 15.46, "range": "5.19 eV, 44% of their mean size (1.14 eV without RPBE)", "signs": "agree"}, "in_rev-vdW-DF2": {"bonded": "Ir to 4 Ir; C to 1 Ir (×5)", "bonds_to_the_slab_Å": {"Ir1–Ir(s)": [2.66, 2.67, 2.72, 2.76], "C6–Ir(s)": [2.11], "C7–Ir(s)": [2.23], "C11–Ir(s)": [2.25], "C13–Ir(s)": [2.1], "C15–Ir(s)": [2.06]}, "own_bonds_Å": {"C2–C6": 1.52, "C6–C7": 1.51, "Ir1–C9": 2.07, "C7–C9": 1.5, "C9–C11": 1.5, "C6–C13": 1.51, "C11–C13": 1.5, "Ir1–C15": 2.12, "Ir1–C16": 2.19, "C15–C16": 1.43, "C16–C18": 1.51, "C18–C21": 1.54, "Ir1–C24": 2.18, "C21–C24": 1.53, "Ir1–C26": 2.23, "C24–C26": 1.42, "C26–C28": 1.51, "C15–C31": 1.52, "C28–C31": 1.54}, "bader_charge_e": -0.0, "bader_charges_e": {"Ir1": 0.37, "C2": 0.03, "C6": -0.08, "C7": -0.1, "C9": -0.08, "C11": -0.09, "C13": -0.11, "C15": -0.2, "C16": -0.08, "C18": 0.05, "C21": 0.05, "C24": -0.08, "C26": -0.08, "C28": 0.04, "C31": 0.03}, "work_function_eV": {"clean": 5.81, "with_it": 4.53}, "d_band_centre_of_the_bonded_atoms_when_clean_eV": -2.03, "largest_move_of_a_slab_atom_Å": 0.2, "wavenumbers_cm-1": "70 79 96 111 117 139 150 173 188 212 225 238 257 266 282 300 312 351 363 389 395 439 481 499 546 568 599 651 674 678 689 735 782 796 797 801 845 858 861 879 885 900 913 935 944 955 967 979 985 997 1002 1007 1028 1040 1070 1071 1126 1149 1153 1167 1183 1187 1190 1200 1232 1239 1262 1277 1281 1292 1307 1341 1342 1371 1377 1401 1414 1417 1425 1431 1452 2706 2723 2887 2901 2911 2914 2947 2951 2952 2959 2981 2988 3002 3018 3018 3019 3033 3034", "poses_and_their_eV_above_it_on_the_structures_mesh": [["Ir to 4 Ir; C to 1 Ir (×5)", 0.0], ["Ir to 4 Ir; C to 1 Ir (×5)", 0.3]], "structure_Å": "Ir1 0.00 0.00 1.94; C2 -1.44 5.01 2.97; H3 -1.16 4.77 4.01; H4 -2.54 4.98 2.89; H5 -1.12 6.05 2.76; C6 -0.78 4.03 2.03; C7 -1.16 2.58 2.18; H8 -2.13 2.40 2.68; C9 0.05 1.90 2.77; H10 0.07 1.91 3.87; C11 1.21 2.64 2.16; H12 2.19 2.52 2.62; C13 0.74 4.05 1.99; H14 1.23 4.83 2.58; C15 1.44 -1.53 2.19; C16 1.90 -0.41 2.95; H17 2.67 0.23 2.51; C18 1.78 -0.33 4.46; H19 2.54 -0.96 4.95; H20 2.02 0.71 4.75; C21 0.36 -0.68 4.97; H22 0.33 -1.73 5.31; H23 0.14 -0.07 5.86; C24 -0.75 -0.47 3.94; H25 -1.50 0.29 4.20; C26 -1.19 -1.51 3.08; H27 -2.24 -1.49 2.76; C28 -0.53 -2.87 3.06; H29 -0.80 -3.43 3.97; H30 -0.97 -3.45 2.22; C31 1.00 -2.80 2.89; H32 1.52 -2.89 3.86; H33 1.33 -3.69 2.30; Ir(s) -1.37 1.58 0.19; Ir(s) -1.38 -1.21 0.01; Ir(s) 1.39 1.60 0.17; Ir(s) 1.46 -1.31 0.14; Ir(s) -1.34 4.29 0.01; Ir(s) 1.38 4.29 0.00"}, "notes_on_the_results": {"doubts": ["It has a ring that lies on the slab, and holds its Ir by only one carbon, so it's well on the way to splitting."]}, "run_times": ["a search for a fragment's poses with the learned potential PET-MAD (158 atoms): 2,961 s on 16 vCPUs (Intel Xeon).", "relaxations with a learned potential, and not DFT (158 atoms): 16 s on one shared H100.", "rev-vdW-DF2 relaxation of a slab, 3 runs (125 to 158 atoms): 186 to 883 s each on 16 vCPUs (AMD EPYC, Intel Xeon).", "a run of the DFT code that needed more memory, 2 runs (125 to 158 atoms): 215 to 365 s each on 16 vCPUs (AMD EPYC, Intel Xeon).", "rev-vdW-DF2 single point on a slab, with a search for lower electronic states, 2 runs (125 to 158 atoms): 475 to 1,316 s each on 32 vCPUs (AMD EPYC, Intel Xeon).", "r²SCAN+rVV10 single point on a slab, with a search for lower electronic states, 2 runs (125 to 158 atoms): 524 to 1,936 s each on 16 vCPUs (AMD EPYC, Intel Xeon).", "optB88-vdW single point on a slab, with a search for lower electronic states, 2 runs (125 to 158 atoms): 178 to 527 s each on 16 vCPUs (AMD EPYC, Intel Xeon).", "RPBE single point on a slab, with a search for lower electronic states, 2 runs (125 to 158 atoms): 165 to 219 s each on 16 vCPUs (AMD EPYC).", "rev-vdW-DF2 single point on a slab, with a search for lower electronic states (125 atoms): 92 s on 16 vCPUs (AMD EPYC).", "rev-vdW-DF2 force constants of an adsorbate by finite differences in the DFT code, 6 runs (158 atoms): 1,487 to 3,797 s each on 16 vCPUs (AMD EPYC, Intel Xeon)."]}